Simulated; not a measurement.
{"material": "amorphous SiO₂/largely crystalline HfO₂ with an oxide layer of 50% C and 50% Y", "family": "dipole layers between amorphous silica and largely crystalline hafnia", "design": {"dopant": "Y", "codopant": "C", "share": 50}, "added_cations_1e14_per_cm2": {"C": 3.63, "Y": 3.63}, "method": "Learned potentials made this structure. NEP89 quenched the two films, and PET-MAD relaxed them, and then, with every mass set to 25 u, melted the middle of the stack at 5000 K, held it at 3200 K for 4.5 ps, cooled it to 1400 K in 9 ps and then to 100 K, and relaxed it. r²SCAN at 500 eV (PAW, Γ point, dipole correction) then relaxed it for up to 12 steps, towards 0.12 eV/Å. Atoms tagged 0 stayed where the potentials put them, and those tagged 2 moved as one body. The undoped stacks' and crystalline oxides' values were calculated beforehand in the DFT code, with the same PAW files. A threshold shift is the vacuum step of a blank, which is the same stack with a layer of HfO₂, less this stack's. In trials with C alone, no chain of bonds joined the silica to the hafnia in 12 of 16 cells. The shift of such a cell is that of two separate faces with the oxide between them, and not of a bonded gate stack. About half of the carbon was free CO₂.", "check_against_measurements": "This method missed its check: for six elements, differences between mean shifts were 0.32 V off, where 0.25 was allowed and predicting no change gives 0.44. That supports a large change's direction, and not its size. The other quantities are unchecked. No measured shift was compared for C. Measured with Y alone, in other stacks: −0.14 V for 0.1 nm of its oxide, and −0.22 V for 0.7 nm (Zheng et al., IEEE Transactions on Electron Devices, 2022).", "limits": "There is no silicon channel, gate metal or fixed charge, and the layer was put at the interface by hand. The potentials have no explicit long-range electrostatics. PET-MAD's energies favour large dipoles more than r²SCAN's do, so it probably exaggerates differences between layers. The slab's free faces can set its gap. The melt's height is fixed by an assumed volume for each oxide, which the added thickness mostly repeats.", "note": "This is one small glass. Its step scatters from glass to glass by 0.6 to 1.2 V, depending on the layer, so only the mean of many is a prediction. A state's shares are as the DFT code divides it among the atoms, and another division would give other shares.", "zero_of_the_shifts": "The blank only adds HfO₂ to HfO₂, which should shift nothing, yet its vacuum step lies 0.26 ± 0.05 V from that of the stack with no layer, for an unknown cause. So the zero of these shifts is unsure by about that much, and those from the blank were mostly more negative than the measured ones.", "threshold_shift_of_all_cells_V": {"mean": -0.481, "standard_error": 0.088, "cells": 124, "mean_from_the_stack_with_no_layer": -0.215}, "r2SCAN": {"vacuum_step_hafnia_less_silica_eV": 0.329, "slab_gap_eV": 3.306, "highest_filled_state_shares": {"O": 0.95, "Si": 0.0, "Hf": 0.05, "Y": 0.0, "C": 0.0}, "lowest_empty_state_shares": {"O": 0.59, "Si": 0.37, "Hf": 0.0, "Y": 0.03, "C": 0.0}, "threshold_shift_V": -1.618, "largest_force_left_eV_per_angstrom": 0.081, "dopants": {"C": {"effective_coordination_number": 2.73, "oxygen_bond_angstrom": 1.248, "share_of_its_oxygens_on_Si": 0.0, "share_of_its_oxygens_on_Hf": 0.64}, "Y": {"effective_coordination_number": 4.38, "oxygen_bond_angstrom": 2.2, "share_of_its_oxygens_on_Si": 0.5, "share_of_its_oxygens_on_Hf": 0.21}}, "Si_O_Si_bridges": 42, "oxygens_on_one_Si": 11, "O_O_bonds": 0}, "structure_from_the_learned_potentials": {"cell_angstrom": [10.5, 10.5, 30.0], "elements": "O O O Si O Si Si Si Si O O O Si O O Si O O Si O Si O O Si O Si O Si O Si O O O O O Si O O Si O Si O O O O O O Si O O O O O O O Si O Si Si Si Si O Si O O O O O Si O O O O Hf O Hf Hf O O O O O O O O O Hf Hf O O O Hf O Hf O O O O Hf O Hf O O O Hf O Hf Hf O O O O Hf Hf Hf O Hf Hf O Hf O O O Hf Hf Hf O O O Hf O Hf O O O O O O O O Hf O O O O O O O O Y O O O C C O O Y Y O C C O O Y O", "tags": "1010011110010111110000110000100011111101010100100001000111101011010101002212212212222111212111222221221121112122122111121111221212211121211112221111111111111111111111", "positions_angstrom": [[1.358, 2.924, 12.377], [8.64, 5.703, 7.693], [2.146, 9.755, 9.278], [5.654, 4.928, 6.883], [6.681, 10.021, 8.993], [6.065, 0.99, 9.24], [8.179, 3.471, 13.737], [0.755, 7.344, 11.685], [1.444, 4.657, 9.438], [6.353, 4.644, 8.33], [8.553, 8.902, 7.575], [8.446, 9.429, 12.121], [1.719, 0.686, 8.674], [8.506, 7.616, 15.194], [7.998, 6.593, 12.179], [9.734, 10.072, 11.344], [4.028, 8.815, 13.082], [10.134, 1.132, 11.54], [2.967, 1.622, 6.105], [2.766, 3.223, 5.794], [8.082, 9.222, 9.072], [2.188, 3.916, 8.163], [7.806, 7.929, 9.993], [0.683, 2.349, 11.075], [8.873, 7.211, 5.546], [7.969, 4.474, 8.54], [9.904, 9.843, 5.534], [2.728, 4.519, 6.748], [9.055, 4.272, 12.514], [0.227, 0.651, 6.075], [0.451, 7.987, 6.916], [4.494, 1.259, 5.612], [2.862, 10.181, 14.849], [9.27, 10.066, 9.765], [8.133, 4.713, 10.123], [2.79, 8.311, 9.567], [1.628, 1.603, 9.973], [6.168, 8.466, 11.995], [8.563, 2.838, 6.152], [3.618, 0.876, 17.44], [8.208, 5.837, 6.122], [5.753, 1.878, 10.45], [2.876, 1.287, 7.699], [4.765, 0.939, 13.267], [8.455, 3.114, 7.766], [5.592, 3.574, 6.018], [0.857, 4.416, 15.152], [9.53, 8.482, 6.362], [0.432, 0.506, 7.691], [6.58, 5.996, 6.075], [1.726, 0.815, 5.413], [2.002, 7.43, 10.674], [4.114, 5.325, 7.009], [0.811, 6.047, 8.702], [7.326, 1.817, 5.737], [7.644, 8.097, 11.629], [4.589, 6.333, 11.918], [5.248, 2.432, 13.756], [4.656, 7.95, 11.843], [1.43, 6.865, 7.45], [4.295, 10.092, 14.116], [1.761, 5.754, 6.299], [8.88, 5.429, 11.393], [0.263, 3.685, 10.097], [8.563, 4.352, 5.466], [2.651, 4.744, 10.539], [5.712, 1.647, 7.85], [4.225, 8.467, 10.312], [5.797, 2.002, 6.28], [0.332, 8.931, 11.733], [2.737, 7.598, 8.08], [9.898, 2.016, 5.771], [8.196, 3.082, 22.774], [9.67, 10.081, 24.158], [4.192, 7.515, 19.542], [9.671, 3.081, 24.158], [1.832, 8.331, 23.055], [1.042, 8.217, 16.527], [0.466, 4.829, 24.526], [2.945, 6.581, 22.771], [6.253, 2.403, 18.554], [5.666, 6.583, 22.577], [8.524, 1.332, 24.587], [3.273, 4.831, 24.585], [8.194, 6.584, 22.775], [5.334, 2.395, 15.375], [0.476, 3.268, 20.435], [2.118, 10.041, 16.65], [0.465, 8.332, 24.529], [0.748, 0.859, 16.238], [5.665, 10.081, 22.577], [0.316, 9.836, 20.388], [1.633, 4.902, 21.033], [0.609, 6.534, 20.311], [0.419, 3.08, 22.57], [5.714, 1.331, 24.534], [2.948, 3.081, 22.77], [8.525, 8.333, 24.587], [4.419, 3.08, 24.161], [6.502, 10.091, 18.729], [7.083, 1.332, 23.062], [3.272, 1.332, 24.584], [1.561, 8.307, 20.941], [4.322, 1.556, 20.442], [7.084, 4.832, 23.061], [9.384, 2.499, 17.408], [2.736, 1.222, 19.25], [5.629, 10.316, 20.51], [0.416, 10.08, 22.571], [1.686, 2.878, 18.795], [0.417, 6.582, 22.572], [8.526, 4.834, 24.586], [7.915, 8.511, 19.073], [7.081, 8.333, 23.064], [1.835, 4.83, 23.055], [7.612, 0.88, 16.8], [8.117, 1.544, 18.838], [9.351, 1.181, 15.815], [6.917, 4.751, 20.979], [4.416, 10.081, 24.161], [9.215, 2.562, 20.109], [9.636, 7.963, 20.084], [6.962, 6.8, 18.901], [5.738, 6.324, 20.326], [1.833, 1.332, 23.054], [9.67, 6.582, 24.158], [6.708, 8.499, 20.886], [5.714, 4.83, 24.531], [8.971, 2.135, 14.15], [4.417, 6.58, 24.161], [5.669, 3.08, 22.576], [5.626, 0.984, 16.745], [10.349, 4.911, 19.3], [8.583, 8.644, 17.153], [3.272, 8.331, 24.583], [9.071, 10.351, 19.487], [0.465, 1.332, 24.526], [1.387, 1.256, 20.893], [5.361, 10.048, 15.369], [6.917, 1.335, 20.904], [5.686, 3.18, 20.364], [2.944, 10.082, 22.771], [8.194, 10.082, 22.774], [5.713, 8.331, 24.536], [3.81, 9.68, 19.686], [3.738, 5.687, 15.132], [6.686, 3.04, 13.153], [3.488, 8.619, 17.745], [5.722, 6.62, 15.885], [4.654, 4.348, 11.137], [8.218, 4.564, 14.897], [1.01, 6.573, 13.094], [0.042, 6.276, 16.827], [0.814, 7.206, 17.274], [4.741, 6.158, 15.513], [1.399, 10.253, 18.747], [4.625, 4.729, 19.864], [2.139, 4.53, 13.469], [0.422, 3.987, 17.308], [1.352, 7.081, 18.425], [3.814, 8.567, 18.947], [8.725, 8.655, 15.874], [9.13, 9.712, 15.279], [10.164, 6.316, 10.984], [9.796, 5.97, 14.659], [4.196, 3.523, 13.089]]}, "structure_after_r2SCAN": {"cell_angstrom": [10.5, 10.5, 30.0], "elements": "O O O Si O Si Si Si Si O O O Si O O Si O O Si O Si O O Si O Si O Si O Si O O O O O Si O O Si O Si O O O O O O Si O O O O O O O Si O Si Si Si Si O Si O O O O O Si O O O O Hf O Hf Hf O O O O O O O O O Hf Hf O O O Hf O Hf O O O O Hf O Hf O O O Hf O Hf Hf O O O O Hf Hf Hf O Hf Hf O Hf O O O Hf Hf Hf O O O Hf O Hf O O O O O O O O Hf O O O O O O O O Y O O O C C O O Y Y O C C O O Y O", "tags": "1010011110010111110000110000100011111101010100100001000111101011010101002212212212222111212111222221221121112122122111121111221212211121211112221111111111111111111111", "positions_angstrom": [[1.207, 2.971, 12.345], [8.64, 5.703, 7.693], [2.15, 9.765, 9.264], [5.654, 4.928, 6.883], [6.681, 10.021, 8.993], [6.047, 0.982, 9.244], [7.828, 3.682, 13.576], [0.675, 7.44, 11.627], [1.435, 4.665, 9.425], [6.353, 4.644, 8.33], [8.553, 8.902, 7.575], [8.377, 9.552, 12.084], [1.719, 0.686, 8.674], [8.098, 7.903, 14.822], [7.991, 6.717, 12.194], [9.672, 10.159, 11.308], [3.856, 8.972, 12.938], [10.015, 1.222, 11.473], [2.967, 1.622, 6.105], [2.766, 3.223, 5.794], [8.082, 9.222, 9.072], [2.188, 3.916, 8.163], [7.765, 7.964, 10.026], [0.603, 2.391, 11.024], [8.873, 7.211, 5.546], [7.969, 4.474, 8.54], [9.904, 9.843, 5.534], [2.728, 4.519, 6.748], [8.901, 4.403, 12.459], [0.227, 0.651, 6.075], [0.451, 7.987, 6.916], [4.494, 1.259, 5.612], [2.527, 10.396, 14.559], [9.264, 10.086, 9.722], [8.084, 4.781, 10.105], [2.782, 8.324, 9.552], [1.571, 1.606, 9.966], [6.1, 8.559, 12.029], [8.563, 2.838, 6.152], [3.168, 1.155, 17.17], [8.208, 5.837, 6.122], [5.747, 1.869, 10.452], [2.876, 1.287, 7.699], [4.534, 1.116, 13.114], [8.455, 3.114, 7.766], [5.592, 3.574, 6.018], [0.397, 4.612, 14.969], [9.53, 8.482, 6.362], [0.432, 0.506, 7.691], [6.58, 5.996, 6.075], [1.726, 0.815, 5.413], [1.962, 7.493, 10.668], [4.114, 5.325, 7.009], [0.811, 6.047, 8.702], [7.326, 1.817, 5.737], [7.576, 8.212, 11.653], [4.534, 6.447, 11.954], [4.972, 2.598, 13.659], [4.591, 8.052, 11.824], [1.43, 6.865, 7.45], [4.015, 10.276, 13.954], [1.761, 5.754, 6.299], [8.815, 5.554, 11.332], [0.215, 3.71, 10.025], [8.563, 4.352, 5.466], [2.593, 4.8, 10.547], [5.712, 1.647, 7.85], [4.232, 8.473, 10.251], [5.797, 2.002, 6.28], [0.27, 9.023, 11.679], [2.737, 7.598, 8.08], [9.898, 2.016, 5.771], [7.673, 3.415, 22.47], [9.147, 10.414, 23.855], [3.657, 7.822, 19.291], [9.148, 3.414, 23.855], [1.309, 8.664, 22.752], [0.598, 8.534, 16.213], [-0.058, 5.162, 24.223], [2.422, 6.914, 22.467], [5.801, 2.693, 18.276], [5.143, 6.916, 22.274], [8.001, 1.665, 24.284], [2.75, 5.164, 24.282], [7.671, 6.917, 22.471], [5.132, 2.564, 15.244], [0.027, 3.596, 20.164], [1.709, 10.34, 16.344], [-0.058, 8.665, 24.226], [0.388, 1.19, 15.91], [5.142, 10.414, 22.274], [-0.194, 10.162, 20.08], [1.146, 5.247, 20.729], [0.078, 6.867, 20.036], [-0.104, 3.413, 22.267], [5.19, 1.664, 24.23], [2.424, 3.414, 22.467], [8.002, 8.666, 24.284], [3.896, 3.413, 23.857], [5.88, 10.331, 18.406], [6.56, 1.665, 22.759], [2.749, 1.665, 24.28], [1.033, 8.644, 20.633], [3.818, 1.875, 20.138], [6.561, 5.165, 22.757], [8.963, 2.777, 17.176], [2.234, 1.531, 18.947], [5.096, 10.636, 20.225], [-0.107, 10.413, 22.268], [1.23, 3.208, 18.511], [-0.106, 6.915, 22.268], [8.003, 5.167, 24.283], [7.386, 8.794, 18.777], [6.558, 8.666, 22.76], [1.312, 5.162, 22.752], [7.251, 1.067, 16.651], [7.681, 1.895, 18.618], [8.956, 1.425, 15.638], [6.398, 5.069, 20.672], [3.893, 10.414, 23.858], [8.758, 2.904, 19.878], [9.103, 8.274, 19.78], [6.44, 7.088, 18.61], [5.216, 6.632, 20.035], [1.31, 1.665, 22.751], [9.147, 6.915, 23.855], [6.197, 8.826, 20.576], [5.191, 5.164, 24.228], [8.484, 2.28, 13.95], [3.894, 6.913, 23.858], [5.146, 3.413, 22.273], [5.257, 1.118, 16.647], [9.839, 5.239, 19.036], [8.053, 8.811, 16.848], [2.749, 8.664, 24.28], [8.538, 10.649, 19.193], [-0.058, 1.665, 24.223], [0.89, 1.571, 20.585], [5.011, 10.205, 15.24], [6.412, 1.638, 20.59], [5.173, 3.504, 20.062], [2.421, 10.414, 22.468], [7.67, 10.415, 22.471], [5.19, 8.664, 24.233], [3.263, 9.985, 19.433], [3.265, 5.879, 15.124], [6.322, 3.342, 12.916], [3.011, 8.923, 17.475], [5.26, 6.896, 15.738], [4.605, 4.465, 11.237], [7.821, 4.78, 14.722], [0.825, 6.69, 13.043], [-0.399, 6.596, 16.53], [0.351, 7.543, 16.981], [4.277, 6.391, 15.432], [0.883, 10.582, 18.426], [4.117, 5.041, 19.529], [1.828, 4.636, 13.446], [-0.067, 4.32, 17.09], [0.836, 7.457, 18.155], [3.295, 8.877, 18.692], [8.288, 8.892, 15.589], [8.767, 9.965, 15.092], [10.096, 6.415, 10.885], [9.388, 6.202, 14.418], [3.875, 3.678, 13.086]]}, "run_times": ["melt and quench of 2 cells with the learned potential PET-MAD, 64 runs (166 atoms): 2,106 to 6,745 s each on 4 vCPUs (AMD EPYC, Intel Xeon).", "r²SCAN relaxation, 125 runs (166 atoms): 161 to 999 s each on 16 vCPUs (AMD EPYC, Intel Xeon).", "HSE06 single point, 4 runs (166 atoms): 435 to 1,223 s each on 16 vCPUs (AMD EPYC, Intel Xeon)."]}